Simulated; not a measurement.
{"formula": "CaMgAu6", "space_group": "P4/mmm", "property": "electric field gradients and quadrupole couplings", "method": {"name": "r²SCAN", "program": "dft", "known_error": "These runs use's own PAW data, which differ from the ground state's."}, "notes": ["The gradients are for atoms at rest. Vzz is the tensor's principal value of largest size. A coupling is the size of eQVzz/h, for the isotope's tabulated quadrupole moment Q (Stone, IAEA, INDC(NDS)-0833, 2021). A site's number counts its element's sites in the structure's order.", "Spin–orbit coupling is left out, which can move the gradients at and beside Au. In our tests it moved some heavy elements' by next to nothing, and Bi's in Bi₂Se₃ by over half."], "caution": "Some of these results are doubtful; see the notes after them.", "structure": {"cell": {"a": 4.208, "c": 8.346}, "sites": [["Ca", "1a", 0, 0, 0], ["Mg", "1b", 0, 0, 0.5], ["Au", "1c", 0.5, 0.5, 0], ["Au", "1d", 0.5, 0.5, 0.5], ["Au", "4i", 0, 0.5, 0.2626]], "relaxed_in": "r²SCAN", "starting_structure": "a calculated one from the Alexandria database"}, "values": {"sites": {"Ca": {"Vzz_1e21_V_per_m2": 0.15, "asymmetry": 0.0, "isotope": "43Ca", "quadrupole_coupling_size_MHz": 0.152, "highest_NQR_line_MHz": 0.033}, "Mg": {"Vzz_1e21_V_per_m2": -0.23, "asymmetry": 0.0, "isotope": "25Mg", "quadrupole_coupling_size_MHz": 1.11, "highest_NQR_line_MHz": 0.333}, "Au1": {"Vzz_1e21_V_per_m2": -14.4, "asymmetry": 0.0, "Vzz_axis": "along c", "isotope": "197Au", "quadrupole_coupling_size_MHz": 190, "highest_NQR_line_MHz": 95.0}, "Au2": {"Vzz_1e21_V_per_m2": -5.51, "asymmetry": 0.0, "Vzz_axis": "along c", "isotope": "197Au", "quadrupole_coupling_size_MHz": 72.9, "highest_NQR_line_MHz": 36.4}, "Au3": {"Vzz_1e21_V_per_m2": -9.42, "asymmetry": 0.07, "Vzz_axis": "at right angles to c", "isotope": "197Au", "quadrupole_coupling_size_MHz": 125, "highest_NQR_line_MHz": 62.4}}}, "ground_state": {"method": "r²SCAN", "program": "dft", "energy_above_hull_meV_per_atom": 75, "magnetic_order": "none"}, "notes_on_the_results": {"notes": ["At Au2, a coarser mesh of k-points changes the gradient by 6%.", "By Löwdin's projections in the DFT code, Au1's d orbitals hold 9.71 electrons, and dxy + dx²−y² − (dxz + dyz)/2 − dz² is −0.01, with z along the axis of Vzz; Au2's d orbitals hold 9.78 electrons, and dxy + dx²−y² − (dxz + dyz)/2 − dz² is +0.01, with z along the axis of Vzz; Au3's d orbitals hold 9.75 electrons, and dxy + dx²−y² − (dxz + dyz)/2 − dz² is 0.00, with z along the axis of Vzz. These counts move charge from anions to cations, so they compare only between sites with like neighbours, and to about 0.03 electron. A positive imbalance makes Vzz more positive, but uneven p orbitals, which aren't counted, often outweigh it.", "The gradient at Au1, Au2 and Au3 is less sure than the known error says. Those of linear gold(I) were 11 to 38% too small, and those of square-planar gold(III) up to 1.9 mm/s off, most of all where the measured one is near zero.", "At Ca and Mg, a coarser mesh of k-points may change the gradient by up to a quarter, or by 0.04 × 10²¹ V/m² where it is small."]}, "run_times": {"this_property": ["r²SCAN single point with electric field gradients (8 atoms, 2,700 k-points): 64 s on 4 vCPUs (Intel Xeon).", "r²SCAN single point with electric field gradients on a coarser k-mesh as a check (8 atoms, 1,210 k-points): 54 s on 4 vCPUs (Intel Xeon).", "r²SCAN single point (8 atoms, 576 k-points): 28 s on 4 vCPUs (Intel Xeon).", "Together these used 9.7 vCPU-minutes."]}}